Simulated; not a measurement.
{"film": "amorphous In–Ga–Zn oxide (In:Ga:Zn = 1:3:2)", "defect": "one added H", "method": "Plane-wave PAW DFT in VASP 6.6.1, with the potentials In_d, Ga_d_GW, Zn, O and H, at 450 eV, in a periodic amorphous cell of about 72 metal atoms, made self-consistent at the one k-point (¼, ¼, ¼). Each run begins with a rough one in PBEsol, which in a charged cell gives a BRMIX warning, as it starts from neutral atoms. Every run is a single point at a structure that r²SCAN relaxed in our DFT code, in a cell that a learned potential had quenched. A defect's structure is a minimum from a search about one site. It needn't be the lowest there, nor its charge the stable one. The cell has one defect for about 100 O, and a uniform background cancels any charge. Its O are matched to the perfect film's by the least movement, which also names any vacant site, and a distance from the defect is from the nearest of that site and its H. r²SCAN and LAK are meta-GGAs, and HSE06 is a screened hybrid. A quadrupole coupling, as NMR sees it, is C_Q = eQV_zz/h, where V_zz is the largest principal value in size of the electric field gradient at the nucleus, with the atoms at rest and no spin. η is that tensor's asymmetry, from 0 to 1, and near 1 the sign of C_Q means little. Q is 2.85783 for ²H, −25.58 for ¹⁷O, 772 for ¹¹⁵In, 107 for ⁷¹Ga and 122 for ⁶⁷Zn, in mb (Pyykkö, Mol. Phys. 116, 1328, 2018), the last good to 8%. The cores are frozen, so their polarisation is left out. The atoms described are any H, any hydroxyl's O, the nearest metal to any H on metal and, where electrons are trapped, the nearby metal or pair of metals whose spheres gain most s electrons in r²SCAN. Beside an H, those must also match the metals that hold the electrons in our DFT code. If that leaves no O or no metal, the most changed one is added, which is that within 4 Å whose 1s level the defect moves most, up or down. In, Ga and Zn count as bonded to O within 2.65, 2.35 and 2.5 Å, and to H within 2.45, 2.2 and 2.25, and H to O within 1.3.", "film's_making": "The film is modelled by 8 cubic, periodic and stoichiometric cells of 168 atoms, with no surface and no hydrogen of their own. A learned potential cooled each from a melt, at 10 K/ps from 1,900 to 700 K, at no pressure. r²SCAN relaxed the cells to zero pressure, though a cube keeps a shear stress of about 1 GPa, and aged them: it put a vacancy (neutral, and +2) or a proton at each O, or a hydride beside each metal atom, relaxed, undid that and relaxed again, and kept any form that was over 0.04 eV lower with no O–O or metal–metal bond. A wider search can still find lower ones. A sputtered or ALD film isn't made so, and its structure may differ.", "known_errors": "Against PySCF's r²SCAN with all electrons in 11 small molecules, the gradients at In, Ga and Zn were on average 10 to 12% too small with the usual potentials, and 2 to 4% with semicore ones, which free the next s and p shells. With either they were about 4% too small at O, and 3% too large at H. In four cells of amorphous InGaZnO₄, semicore potentials raised In's by 10%, Ga's by 9% and Zn's by 4%. No value here is corrected for that. In five defects' cells with the usual potentials, a cutoff of 600 eV or four k-points moved an element's in r²SCAN by under 1% on average. No larger cell was tried, and no second code has repeated a film.", "lab_check": "Against seven measured couplings of Zn, Ga and O in crystalline oxides and hydroxides, r²SCAN's median miss was 20%, which misses our bar of 15%, LAK's 20% and HSE06's 18%. r²SCAN's were 20 to 26% too small at three Ga, 43% at the one Zn, and up to 17% too large at three O. With semicore potentials, which we tried afterwards, its median miss was 18%. We found none at In or H, or in a film.", "series": "Quadrupole couplings: added H atoms in amorphous In–Ga–Zn oxide (In:Ga:Zn = 1:3:2)", "cell": {"name": "cell 3, site 142", "atoms_with_no_defect": "In12 Ga36 Zn24 O96", "side_Å": 12.78, "film's_density_g/cm³": 5.48}, "charge": "+1", "hydrogen_is": "a hydroxyl", "atoms_within_4_Å_of_the_defect_or_described_below,_by_their_numbers_in_this_cell,_xyz_in_Å": "H 168: 0.00 0.00 0.00; O 125: -0.69 0.30 0.61; Ga 34: -0.15 2.13 1.23; Ga 22: -1.12 -0.83 2.19; O 161: 0.16 -2.16 1.55; O 83: 1.27 0.75 -2.24; O 153: -0.75 2.75 -0.38; In 11: -2.38 1.45 -0.73; O 104: 1.40 1.66 2.01; O 142: -1.74 0.42 -2.47; In 6: -0.25 -3.00 -1.31; O 110: 1.76 -2.79 -0.73; O 115: 0.33 -1.72 -3.01; O 89: -2.63 0.38 2.27; Zn 71: 2.15 2.32 -1.52; O 150: -2.21 -2.36 -1.35; In 8: 2.33 -2.29 1.33; Ga 31: 1.93 -0.85 -2.95; O 159: -0.53 0.16 3.73; In 9: -0.20 1.05 -3.70; Zn 70: 1.60 0.38 3.58; Ga 28: -2.57 -1.21 -2.73; O 102: -3.94 0.26 -0.10", "nuclei": [{"nucleus": "²H of atom 168", "is": "a hydroxyl's H", "neighbours_(and_how_many_O_each_metal_has)": "nearest O at 0.970 and 2.67 Å; its O has Ga at 1.99 Å (5 O), Ga at 2.00 Å (4 O), In at 2.44 Å (6 O)", "C_Q_MHz": {"r²SCAN": 0.291, "LAK": 0.291, "HSE06": 0.292}, "η": {"r²SCAN": 0.03, "LAK": 0.03, "HSE06": 0.03}}, {"nucleus": "¹⁷O of atom 125", "is": "a hydroxyl's O", "neighbours_(and_how_many_O_each_metal_has)": "Ga at 1.99 Å (5 O), Ga at 2.00 Å (4 O), In at 2.44 Å (6 O); H at 0.970 Å", "from_the_defect_Å": 0.97, "in_the_perfect_film": "Ga at 1.86 Å (5 O), Ga at 1.87 Å (4 O), In at 2.18 Å (5 O)", "moved_from_there_Å": 0.11, "in_the_perfect_film_in_r²SCAN": {"C_Q_MHz": 4.54, "η": 0.33}, "C_Q_MHz": {"r²SCAN": -6.54, "LAK": -6.75, "HSE06": -6.53}, "η": {"r²SCAN": 0.32, "LAK": 0.28, "HSE06": 0.34}}, {"nucleus": "⁷¹Ga of atom 34", "is": "the most changed metal within 4 Å", "neighbours": "O at 1.80, 1.82, 1.86 and 2.00 Å; nearest metal Ga at 3.02 Å", "from_the_defect_Å": 2.46, "in_the_perfect_film": "O at 1.82, 1.84, 1.87 and 1.89 Å; nearest metal In at 2.89 Å", "moved_from_there_Å": 0.15, "in_the_perfect_film_in_r²SCAN": {"C_Q_MHz": -17.5, "η": 0.82}, "C_Q_MHz": {"r²SCAN": 35.4, "LAK": 35.7, "HSE06": 36.7}, "η": {"r²SCAN": 0.67, "LAK": 0.67, "HSE06": 0.69}}], "other_atoms_within_4_Å": {"columns": "the atom (and its neighbours), its distance from the defect in Å, C_Q in MHz in the perfect film in r²SCAN, the same here in r²SCAN, LAK and HSE06, and η here in r²SCAN", "rows": ["Ga 22 (5 O) 2.60 23.3 16.5 16.5 17.0 0.73", "O 161 (InGa2) 2.67 3.15 4.02 3.75 4.24 0.56", "O 83 (InGaZn) 2.68 5.97 5.25 4.91 5.46 0.04", "O 153 (InGaZn) 2.87 4.77 5.47 5.18 5.68 0.43", "In 11 (6 O, was 5 O) 2.89 183 -254 -253 -272 0.52", "O 104 (Ga2Zn) 2.96 4.82 4.90 4.49 5.14 0.92", "O 142 (In2Ga, was In2GaZn) 3.05 4.70 5.06 4.76 5.26 0.15", "In 6 (5 O) 3.28 -258 213 209 225 0.93", "O 110 (In2Ga) 3.38 4.68 4.87 4.61 5.05 0.20", "O 115 (In2Ga) 3.48 3.99 3.80 3.55 3.96 0.73", "O 89 (Ga3) 3.50 5.57 5.29 5.03 5.44 0.22", "Zn 71 (4 O) 3.51 32.6 34.3 35.0 34.5 0.24", "O 150 (InGaZn) 3.51 4.73 4.64 4.30 4.83 0.63", "In 8 (6 O) 3.53 261 232 229 244 0.72", "Ga 31 (4 O) 3.62 -13.7 -14.8 -14.9 -15.4 0.50", "O 159 (Ga2Zn2) 3.77 3.06 2.76 2.69 2.84 0.99", "In 9 (5 O) 3.85 244 230 225 243 0.96", "Zn 70 (5 O) 3.94 16.9 15.1 15.5 15.7 0.25", "Ga 28 (4 O) 3.94 10.9 10.4 10.4 10.7 0.61", "O 102 (InGa2) 3.95 4.97 5.08 4.62 5.36 0.63"]}, "run_times": ["r²SCAN ground state, with core levels and field gradients, in VASP, 2 runs (168 to 169 atoms): 661 to 757 s each on 16 vCPUs (AMD EPYC, Intel Xeon).", "LAK ground state, with core levels and field gradients, in VASP (169 atoms): 608 s on 16 vCPUs (Intel Xeon).", "HSE06 ground state, with core levels and field gradients, in VASP (169 atoms): 3,127 s on 16 vCPUs (Intel Xeon)."]}